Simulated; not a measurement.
{"formula": "Zn5Al4", "space_group": "I4/mmm", "property": "optical response and colour of a metal", "method": {"name": "r²SCAN", "program": "dft", "known_error": "In our tests on 21 metals, its reflectance near 633 nm missed the measured one by 4 percentage points in the median, but by 19 to 28 in copper, TiN and AuAl₂, and in an earlier test by 38 in VN."}, "notes": ["The spectrum is that of independent particles, without local fields or spin–orbit coupling. The free electrons' damping isn't calculated, but taken as 0.1 eV. The transitions between bands are smeared by 0.1 eV, and their lifetimes, which would smooth peaks and dips, are left out.", "A reflectance is a flat surface's at normal incidence, and the colour is that of its mirror reflection in daylight. They and ε are means over polarisations. The film is free-standing and has that mean ε, and the sunlight is AM1.5G. The sphere is far smaller than the wavelength, and a value for a range is a mean over photon energy. The dip is the lowest clear local minimum from 390 to 750 nm, and its place is only rough.", "The lowest plasmon is taken as the first energy at which ε₁ rises through zero with an ε₂ under 2, or under 5 if that zero is sharp. The strongest peak of energy loss can lie far higher. Over 8 eV ε₁ often grazes zero, so the plasmon can be many eV wide, and another zero could have counted. Its energy hasn't been tested against measurement."], "structure": {"cell": {"a": 8.326, "c": 3.94}, "sites": [["Zn", "2a", 0, 0, 0], ["Zn", "8h", 0.3346, 0.3346, 0], ["Al", "8i", 0.328, 0, 0]], "relaxed_in": "r²SCAN", "starting_structure": "a calculated one from the Alexandria database"}, "values": {"unscreened_plasma_energy_of_free_electrons_eV": 11.24, "least_unscreened_plasma_energy_over_polarisations_eV": 11.12, "polarisation_of_plasmon_and_onset": "none, as they are those of the mean ε", "lowest_plasmon_eV": 14.26, "interband_onset_eV": null, "reflectance_percent": {"450 nm": 85, "550 nm": 75, "633 nm": 73, "650 nm": 74}, "permittivity_at_633_nm": {"ε1": -18, "ε2": 23}, "dip_in_reflectance": {"wavelength_nm": 600, "reflectance_percent": 72}, "interband_ε2": {"0.5 eV": 62, "0.75 eV": 26, "1 eV": 12, "1.25 eV": 7.6, "1.5 eV": 6.3, "2 eV": 23, "3 eV": 9.9, "5 eV": 1.5}, "plasmonic_quality_−ε1/ε2_at_633_nm": 0.77, "colour_CIELAB": {"L*": 89, "a*": 0, "b*": -8, "C*": 8}, "sunlight_absorbed_by_an_opaque_piece_percent": 12, "daylight_through_a_10_nm_film_percent": 10, "width_of_hyperbolic_range_eV": 0.0, "absorption_of_a_small_sphere_in_water_um2_per_um3": {"400 to 700 nm": 5.4, "700 to 1350 nm": 0.74}, "mean_interband_ε2_from_800_to_2500_nm": 19}, "ground_state": {"method": "r²SCAN", "program": "dft", "energy_above_hull_meV_per_atom": 40, "magnetic_order": "none"}, "notes_on_the_results": {"notes": ["The free electrons' plasma energy is 11.24 eV (11.1 across c and 11.5 along c). With the transitions between bands, the lowest plasmon lies at 14.26 eV, where the mean ε₁ rises through zero and ε₂, with the free electrons' part, is 0.46.", "Up to 8 eV, the mean ε₂ of the transitions between bands has a local peak of 33 at 2.3 eV. It is already over 1 at 0.3 eV, the lowest energy that is looked at, so no onset is given. A clear window, in which it stays under 1 just above the plasmon, is looked for only where the plasmon lies under 5 eV.", "At 633 nm, depending on the polarisation, it reflects 71% across c and 76% along c, a contrast of 6 points by the unrounded values.", "Between 0.5 and 5 eV, a small sphere of it in water absorbs with its most prominent peak at 1.96 eV, where its cross-section for each volume is 6.6 μm² per μm³ and ε is −16 + 24i for the polarisation that absorbs most. By 5 eV that cross-section has risen further, to 35. The sphere's plasmon needs ε₁ near −3.5 and a small ε₂."]}, "run_times": {"this_property": ["r²SCAN single point with independent-particle optics (9 atoms, 648 k-points, 80 bands, k·p interpolation between the k-points): 77 s on 4 vCPUs (AMD EPYC)."]}}